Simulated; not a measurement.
{"formula": "Li4InBr5", "space_group": "P3m1", "property": "electric field gradients and quadrupole couplings", "method": {"name": "r²SCAN+rVV10", "program": "dft", "known_error": "In our tests on 74 crystals, 83 quadrupole couplings of various elements lay typically 10% from the measured ones, and within 25% four times in five, though small ones can be far off."}, "notes": ["The gradients are for atoms at rest. Vzz is the tensor's principal value of largest size. A coupling is the size of eQVzz/h, for the isotope's tabulated quadrupole moment Q (Stone, IAEA, INDC(NDS)-0833, 2021). A site's number counts its element's sites in the structure's order.", "Spin–orbit coupling is left out, which can move the gradients at and beside In. In our tests it moved some heavy elements' by next to nothing, and Bi's in Bi₂Se₃ by over half.", "The remaining notes are on the crystal's structure and ground state.", "The gap of a halide in r²SCAN+rVV10 is typically 25 to 35% too narrow, by our tests."], "structure": {"cell": {"a": 4.132, "c": 37.048}, "sites": [["Li", "1a", 0, 0, 0], ["Li", "1a", 0, 0, 0.1777], ["Li", "1a", 0, 0, 0.3556], ["Li", "1a", 0, 0, 0.5331], ["Li", "1a", 0, 0, 0.7665], ["Li", "1b", "1/3", "2/3", 0.0887], ["Li", "1b", "1/3", "2/3", 0.2666], ["Li", "1b", "1/3", "2/3", 0.4446], ["In", "1b", "1/3", "2/3", 0.6535], ["In", "1b", "1/3", "2/3", 0.8867], ["Br", "1a", 0, 0, 0.0685], ["Br", "1a", 0, 0, 0.2464], ["Br", "1a", 0, 0, 0.4244], ["Br", "1a", 0, 0, 0.6025], ["Br", "1a", 0, 0, 0.8357], ["Br", "1b", "1/3", "2/3", 0.1574], ["Br", "1b", "1/3", "2/3", 0.3354], ["Br", "1b", "1/3", "2/3", 0.5133], ["Br", "1b", "1/3", "2/3", 0.7451], ["Br", "1b", "1/3", "2/3", 0.9783]], "relaxed_in": "r²SCAN+rVV10", "starting_structure": "a calculated one from the Alexandria database"}, "values": {"sites": {"Li1": {"Vzz_1e21_V_per_m2": 0.023, "asymmetry": 0.0, "isotope": "7Li", "quadrupole_coupling_size_MHz": 0.022, "highest_NQR_line_MHz": 0.011}, "Li2": {"Vzz_1e21_V_per_m2": 0.026, "asymmetry": 0.0, "isotope": "7Li", "quadrupole_coupling_size_MHz": 0.025, "highest_NQR_line_MHz": 0.012}, "Li3": {"Vzz_1e21_V_per_m2": 0.026, "asymmetry": 0.0, "isotope": "7Li", "quadrupole_coupling_size_MHz": 0.025, "highest_NQR_line_MHz": 0.012}, "Li4": {"Vzz_1e21_V_per_m2": 0.051, "asymmetry": 0.0, "isotope": "7Li", "quadrupole_coupling_size_MHz": 0.049, "highest_NQR_line_MHz": 0.025}, "Li5": {"Vzz_1e21_V_per_m2": 0.048, "asymmetry": 0.0, "isotope": "7Li", "quadrupole_coupling_size_MHz": 0.047, "highest_NQR_line_MHz": 0.023}, "Li6": {"Vzz_1e21_V_per_m2": 0.025, "asymmetry": 0.0, "isotope": "7Li", "quadrupole_coupling_size_MHz": 0.025, "highest_NQR_line_MHz": 0.012}, "Li7": {"Vzz_1e21_V_per_m2": 0.026, "asymmetry": 0.0, "isotope": "7Li", "quadrupole_coupling_size_MHz": 0.025, "highest_NQR_line_MHz": 0.012}, "Li8": {"Vzz_1e21_V_per_m2": 0.024, "asymmetry": 0.0, "isotope": "7Li", "quadrupole_coupling_size_MHz": 0.024, "highest_NQR_line_MHz": 0.012}, "In1": {"Vzz_1e21_V_per_m2": -5.81, "asymmetry": 0.0, "isotope": "115In", "quadrupole_coupling_size_MHz": 109, "highest_NQR_line_MHz": 18.1}, "In2": {"Vzz_1e21_V_per_m2": -5.79, "asymmetry": 0.0, "isotope": "115In", "quadrupole_coupling_size_MHz": 108, "highest_NQR_line_MHz": 18.0}, "Br1": {"Vzz_1e21_V_per_m2": -0.55, "asymmetry": 0.0, "Vzz_axis": "along c (towards a neighbouring Li)", "isotope": "79Br", "quadrupole_coupling_size_MHz": 4.1, "highest_NQR_line_MHz": 2.05}, "Br2": {"Vzz_1e21_V_per_m2": -0.6, "asymmetry": 0.0, "Vzz_axis": "along c (towards a neighbouring Li)", "isotope": "79Br", "quadrupole_coupling_size_MHz": 4.49, "highest_NQR_line_MHz": 2.25}, "Br3": {"Vzz_1e21_V_per_m2": -0.59, "asymmetry": 0.0, "Vzz_axis": "along c (towards a neighbouring Li)", "isotope": "79Br", "quadrupole_coupling_size_MHz": 4.38, "highest_NQR_line_MHz": 2.19}, "Br4": {"Vzz_1e21_V_per_m2": 5.28, "asymmetry": 0.0, "Vzz_axis": "along c (towards a neighbouring Li)", "isotope": "79Br", "quadrupole_coupling_size_MHz": 39.4, "highest_NQR_line_MHz": 19.7}, "Br5": {"Vzz_1e21_V_per_m2": 5.34, "asymmetry": 0.0, "Vzz_axis": "along c (towards a neighbouring Li)", "isotope": "79Br", "quadrupole_coupling_size_MHz": 39.9, "highest_NQR_line_MHz": 19.9}, "Br6": {"Vzz_1e21_V_per_m2": -0.6, "asymmetry": 0.0, "Vzz_axis": "along c (towards a neighbouring Li)", "isotope": "79Br", "quadrupole_coupling_size_MHz": 4.47, "highest_NQR_line_MHz": 2.23}, "Br7": {"Vzz_1e21_V_per_m2": -0.6, "asymmetry": 0.0, "Vzz_axis": "along c (towards a neighbouring Li)", "isotope": "79Br", "quadrupole_coupling_size_MHz": 4.5, "highest_NQR_line_MHz": 2.25}, "Br8": {"Vzz_1e21_V_per_m2": -0.9, "asymmetry": 0.0, "Vzz_axis": "along c (towards a neighbouring Li)", "isotope": "79Br", "quadrupole_coupling_size_MHz": 6.75, "highest_NQR_line_MHz": 3.37}, "Br9": {"Vzz_1e21_V_per_m2": -2.45, "asymmetry": 0.0, "Vzz_axis": "along c", "isotope": "79Br", "quadrupole_coupling_size_MHz": 18.3, "highest_NQR_line_MHz": 9.14}, "Br10": {"Vzz_1e21_V_per_m2": -2.21, "asymmetry": 0.0, "Vzz_axis": "along c", "isotope": "79Br", "quadrupole_coupling_size_MHz": 16.5, "highest_NQR_line_MHz": 8.26}}}, "ground_state": {"method": "r²SCAN+rVV10", "program": "dft", "energy_above_hull_meV_per_atom": 57, "magnetic_order": "none"}, "notes_on_the_results": {"notes": ["By Löwdin's projections, Br4's p orbital along the axis of Vzz holds 1.79 electrons, and the two across it 1.81 each on average; Br5's p orbital along the axis of Vzz holds 1.79 electrons, and the two across it 1.81 each on average; Br9's p orbital along the axis of Vzz holds 1.89 electrons, and the two across it 1.91 each on average. These counts move charge from anions to cations, so they compare only between sites with like neighbours, and to about 0.03 electron. In our tests an imbalance of under 0.2 electron followed the gradient poorly."]}, "run_times": {"this_property": ["r²SCAN+rVV10 single point with electric field gradients (20 atoms, 81 k-points): 14 s on 16 vCPUs (Intel Xeon).", "r²SCAN+rVV10 single point (20 atoms, 81 k-points): 27 s on 16 vCPUs (Intel Xeon).", "Together these used 11 vCPU-minutes."]}}